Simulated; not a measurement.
{"step": "H in the N vacancy → the vacancy + H on a nearby anion, in a cell of charge +2", "site": "a vacancy of N", "place": "0.9 Å into the Al₀.₂₅Ga₀.₇₅N from interface 2, the N face, (000-1), of Al₀.₂₅Ga₀.₇₅N under Al₂O₃", "stack": "Al₂O₃ on Al₀.₂₅Ga₀.₇₅N(0001)", "series": ["H in the N vacancy → the vacancy + H on a nearby anion, in a cell of charge +2, at the vacancy that N11 leaves in a stack of Al₂O₃ on Al₀.₂₅Ga₀.₇₅N(0001), and in stacks of the same bonding, by the channel's share of Al"], "model": "The clean cell has 285 atoms and is 11.5 × 11.5 Å in the plane. It repeats 13 Å of Al₀.₂₅Ga₀.₇₅N and 11 Å of amorphous Al₂O₃, with no vacuum. The cell is a periodic stack of 13 Å of Al₀.₂₅Ga₀.₇₅N(0001), at GaN's r²SCAN lattice in the plane, and 11 Å of amorphous Al₂O₃, of about 3.2 g/cm³. The alloy's Al atoms lie at random, while its band edges are those of an ordered crystal. The channel's two faces have 12 N–Al, 10 Ga–O, 4 Al–O, 3 N–H and 1 Ga–H bonds. The film has just enough oxygen to close every shell. The learned potentials NEP89 and PET-MAD melted the film and cooled it over about 110 ps, with restraints that kept the faces' chosen bonds, the layers and a small dipole, and hindered its crystallising. It was chosen from several such quenches for a clean gap and a weak field in the channel, in r²SCAN, as Al₂O₃ on GaN(0001), whose elements were then changed. r²SCAN made and undid 24 defects in it, to let it settle, and relaxed its atoms and its period. A real interface has many local structures, and this is only one model. The disorder of so small a cell leaves a built-in field of about 0.6 V/nm in the film, in HSE06, which shifts its levels with depth. The Al₂O₃ has partly ordered, following the crystal, with its O in five planes, so it is no true glass, though its band edges are taken as the glass's.", "method": "Plane-wave PAW DFT in our DFT code, with waves that fade out about a cutoff of 510 eV and end at 561, the one k-point (¼, ¼, ¼) and 0.01 eV of Gaussian smearing. A model of springs sketched routes for this step, with its possible partners and the sides from which they meet. A learned potential followed those, and proposed 4 routes. The meta-GGA r²SCAN took a single point at each one's top, and relaxed the ends of each, with all atoms free in a fixed lattice. It ran a climbing-image nudged elastic band of five inner images on 2 of them, and the one with about the lowest top is given, with a preference for the named bonds and for low ends. The screened hybrid HSE06 then relaxed that route's ends and band again. The values in the double range-separated hybrid HISS are single points on HSE06's structures. A charge's periodic images are removed by this study's own solution of Komsa and Pasquarello's model for layered dielectrics. A band edge is the bulk's in the same functional, lined up by the potential in its layer. Every functional's start, top and end were solved with a search for lower electronic states. This is one step at one site of one model, and another mechanism can be lower. The energies have no vibrations, tunnelling or temperature.", "known_errors": "Against 10 measured activation energies of H₂'s reaction with dangling bonds and of the H's loss, with zero-point terms, HSE06 was 0.35 eV off on average (16% of their size). That missed our marks, but beat predicting no change between like cases. The others' mean misses were: HISS 0.36 eV (17%), r²SCAN 0.39 eV (18%). At the Si and Ge of a channel, its barriers counted from H₂ in the gas were on average 0.33 eV too low (21%), and its energies to free an H atom 0.48 eV too high (18%). Some of the measured barriers count from H₂ dissolved in the oxide, which could move that first error by 0.1 eV (6%) either way. Those are all in Si, SiGe, SiC or SiO₂, and no other material's, passivant's or step's energy was checked. In 162 cases drawn at random, a wider search from another seed found a top over 0.1 eV lower in r²SCAN for 11, by up to 1.05 eV (65% of its barrier). In 124 cases, VASP's r²SCAN barrier on the same structures differed by 0.01 eV on average (0.9%).", "notes": ["In r²SCAN another route's end, with the products placed otherwise, lies 0.48 eV under this one's, so the barrier from there is that much higher.", "The two paths differ in whether Ga29–H286 changes, so some of the functionals' spread may come from that."], "conventions": "The reaction energy is the end's less the start's. Each is this route's own local minimum, with the reactants or the products side by side, and their lowest form can lie well under it. Atoms keep their numbers in the clean stack, but for added ones and the site's own H, which follow those, and z runs across the layers. Each near atom is given in one periodic image, so a bond may cross the cell's edge. An IAO charge is an atom's charge in our DFT code's intrinsic atomic orbitals. This thin cell's gap is wider than the bulk's, so it can hold a carrier on atoms that it would leave in a thick layer.", "bonds_in_HSE06": {"broken": ["Ga26–H286", "Al173–O265", "O198–Al202"], "formed": ["O198–H286"]}, "barrier_eV": {"HSE06": 1.95, "HISS": 2.13, "r²SCAN": 1.97}, "reverse_barrier_eV": {"HSE06": 0.37, "HISS": 0.43, "r²SCAN": 0.27}, "reaction_energy_eV": {"HSE06": 1.58, "HISS": 1.7, "r²SCAN": 1.7}, "agreement_of_the_functionals": {"spread_of_the_barrier": "0.18 eV, or 9% of HSE06's barrier", "all_give_the_reaction_energy_one_sign": true}, "paths": {"HSE06": {"distance_along_it_angstrom": [0.0, 0.45, 0.88, 1.33, 1.83, 2.17, 2.57], "uncorrected_energy_eV": [0.0, 0.05, 0.3, 1.05, 1.96, 1.64, 1.56], "lengths_angstrom": {"Ga26–H286": [1.94, 1.86, 1.82, 1.89, 2.06, 2.25, 2.46], "Al173–O265": [2.05, 2.06, 2.25, 2.4, 2.49, 2.55, 2.55], "O198–Al202": [1.96, 1.97, 2.01, 2.13, 2.29, 2.39, 2.38], "O198–H286": [3.01, 2.77, 2.4, 1.91, 1.31, 1.01, 0.99], "Al251–H286": [2.93, 2.86, 2.67, 2.44, 2.24, 2.19, 2.28]}}, "r²SCAN": {"distance_along_it_angstrom": [0.0, 0.44, 0.9, 1.39, 1.81, 2.16, 2.51], "uncorrected_energy_eV": [0.0, 0.04, 0.33, 1.23, 1.97, 1.72, 1.67], "lengths_angstrom": {"Ga26–H286": [1.93, 1.85, 1.83, 1.92, 2.09, 2.28, 2.45], "Ga29–H286": [1.95, 2.47, 2.87, 3.15, 3.37, 3.5, 3.63], "Al173–O265": [2.03, 2.03, 2.11, 2.24, 2.33, 2.38, 2.47], "O198–Al202": [1.96, 1.96, 2.0, 2.12, 2.26, 2.36, 2.36], "O198–H286": [3.01, 2.77, 2.36, 1.82, 1.29, 1.02, 0.99], "Al251–H286": [2.93, 2.86, 2.63, 2.39, 2.23, 2.2, 2.27]}}}, "hydrogen's_vibrations_in_r²SCAN": {"moving_atoms_with_all_others_held": ["H286"], "harmonic_modes_per_cm": {"start": [695, 821, 885], "top": ["1204i", 973, 1176], "end": [606, 1066, 3074]}, "zero_point_energy_to_add_eV": {"barrier": {"H": -0.016, "D": -0.011}, "reverse_barrier": {"H": -0.161, "D": -0.114}, "reaction_energy": {"H": 0.145, "D": 0.103}}}, "rates": {"about": "Estimates as (kT/h) exp(−barrier/kT), with any zero-point term above, and with no entropy or tunnelling. They are for atoms that already lie as at that end, so the supply of a reactant isn't in them. A barrier under 0.15 eV has none, nor has a path with no top between its ends, or an end that is held or that lies over a dip. The isotope ratio is from the harmonic partition functions of the modes above. An error of 0.1 eV is a factor of 18 at 125 °C, and of 6 at 400 °C.", "forward at 125 °C": {"log10_per_second": {"HSE06": -11.6, "HISS": -13.8, "r²SCAN": -11.8}, "spread_in_decades": 2.2, "rate_over_that_with_D_for_every_moving_H": 1.3}, "forward at 400 °C": {"log10_per_second": {"HSE06": -1.3, "HISS": -2.7, "r²SCAN": -1.5}, "spread_in_decades": 1.4, "rate_over_that_with_D_for_every_moving_H": 1.4}, "reverse at 125 °C": {"log10_per_second": {"HSE06": 10.3, "HISS": 9.5}, "spread_in_decades": 0.8, "rate_over_that_with_D_for_every_moving_H": 4.2}, "reverse at 400 °C": {"log10_per_second": {"HSE06": 11.6, "HISS": 11.1}, "spread_in_decades": 0.5, "rate_over_that_with_D_for_every_moving_H": 2.5}}, "electrons_in_HSE06": {"gap of Al₀.₂₅Ga₀.₇₅N, eV": 3.71, "start": {"iao_charges": {"H286": -0.16, "Ga25": 0.85, "Ga29": 0.82, "Ga26": 0.81, "Al251": 1.34, "O198": -0.88}, "localised orbitals over the valence edge of Al₀.₂₅Ga₀.₇₅N": [{"eV": 3.55, "spin": "both", "filling": 0.0, "largest_shares": {"H286": 0.16, "Ga29": 0.15, "Ga26": 0.08, "Ga25": 0.06}}]}, "top": {"iao_charges": {"H286": 0.2, "Ga25": 0.64, "Ga29": 0.83, "Ga26": 0.62, "Al251": 1.35, "O198": -0.8}, "localised orbitals over the valence edge of Al₀.₂₅Ga₀.₇₅N": [{"eV": -0.26, "spin": "both", "filling": 1.0, "largest_shares": {"H286": 0.2, "O198": 0.1, "Ga26": 0.09, "Ga25": 0.08}}, {"eV": 3.28, "spin": "both", "filling": 0.0, "largest_shares": {"Ga29": 0.31, "H286": 0.1, "N44": 0.06, "N13": 0.06}}]}, "end": {"iao_charges": {"H286": 0.38, "Ga25": 0.61, "Ga29": 0.68, "Ga26": 0.61, "Al251": 1.36, "O198": -0.73}, "localised orbitals over the valence edge of Al₀.₂₅Ga₀.₇₅N": [{"eV": -0.01, "spin": "both", "filling": 1.0, "largest_shares": {"Ga29": 0.14, "Ga26": 0.13, "Ga25": 0.12, "H286": 0.08}}, {"eV": 3.46, "spin": "both", "filling": 0.0, "largest_shares": {"Ga29": 0.21, "Ga25": 0.11, "H286": 0.08, "N7": 0.06}}]}}, "ends_in_HSE06": {"start": [{"atom": "H286", "bonds_angstrom": {"Ga26": 1.942}}, {"atom": "Ga25", "bonds_angstrom": {"N7": 1.886, "N10": 1.914, "N40": 1.915}, "bond_angles_degrees": [111.4, 116.8, 117.8]}, {"atom": "Ga29", "bonds_angstrom": {"N44": 1.891, "N14": 1.904, "N13": 1.913}, "bond_angles_degrees": [109.9, 112.8, 116.5]}, {"atom": "Ga26", "bonds_angstrom": {"N41": 1.888, "N12": 1.907, "N8": 1.922, "H286": 1.942}, "bond_angles_degrees": [98.2, 107.3, 112.2, 112.3, 112.5, 113.4]}, {"atom": "Al251", "bonds_angstrom": {"O250": 1.749, "O198": 1.783, "O285": 1.796, "O187": 1.799}, "bond_angles_degrees": [101.3, 106.9, 107.7, 108.2, 113.8, 117.7]}, {"atom": "O198", "bonds_angstrom": {"Al251": 1.783, "Al280": 1.806, "Al202": 1.961}, "bond_angles_degrees": [108.5, 119.7, 130.7]}], "end": [{"atom": "H286", "bonds_angstrom": {"O198": 0.986}}, {"atom": "Ga25", "bonds_angstrom": {"N40": 1.936, "N10": 1.967, "N7": 1.988}, "bond_angles_degrees": [108.3, 109.1, 114.5]}, {"atom": "Ga29", "bonds_angstrom": {"N44": 1.916, "N14": 1.95, "N13": 1.96}, "bond_angles_degrees": [106.1, 107.7, 111.9]}, {"atom": "Ga26", "bonds_angstrom": {"N41": 1.908, "N12": 1.952, "N8": 1.99}, "bond_angles_degrees": [106.6, 109.3, 110.3]}, {"atom": "Al251", "bonds_angstrom": {"O250": 1.729, "O187": 1.765, "O285": 1.78, "O198": 1.849}, "bond_angles_degrees": [100.1, 102.1, 109.4, 109.9, 113.5, 120.0]}, {"atom": "O198", "bonds_angstrom": {"H286": 0.986, "Al251": 1.849, "Al280": 1.899}, "bond_angles_degrees": [100.3, 102.4, 137.5]}]}, "near_atoms_in_HSE06_angstrom": {"start": {"H286": [0.97, 0.32, 1.04], "O198": [-0.65, -0.17, -1.45], "Ga26": [-0.46, 1.57, 1.44], "Ga25": [0.39, -1.83, 1.35], "Al251": [1.04, 0.19, -1.89], "Al280": [-2.04, 0.93, -1.11], "N8": [-2.15, 0.96, 0.76], "N7": [-1.32, -2.13, 0.6], "O187": [1.43, 1.85, -1.3], "Al202": [-1.33, -2.0, -1.64], "O285": [2.29, -1.03, -1.49], "Ga21": [-2.59, -0.86, 1.33], "Al183": [0.06, 3.09, -1.22], "Ga29": [2.84, 0.74, 1.45], "O219": [0.14, -2.88, -1.77], "O270": [-1.73, 2.67, -1.36], "N40": [0.51, -1.59, 3.24], "N41": [-0.37, 1.48, 3.32], "O250": [0.93, 0.29, -3.63], "O245": [-3.45, 0.15, -1.8], "O265": [-1.75, -1.63, -3.47], "Ga56": [0.94, 0.19, 3.93], "Al257": [-0.72, -0.33, -4.13], "O235": [-1.88, 1.04, -3.69], "Al226": [4.01, -0.39, -1.31], "N44": [2.73, 0.7, 3.34], "Al203": [2.58, 0.37, -4.56], "Al173": [-3.35, -2.67, -4.22]}, "top, those over 0.1 Å from the start": {"H286": [0.0, 0.0, 0.0], "O198": [-0.49, 0.0, -1.21], "Ga26": [-0.42, 1.45, 1.41], "Ga25": [0.4, -1.62, 1.29], "Al251": [1.15, 0.27, -1.9], "Al202": [-1.34, -2.1, -1.58], "O265": [-1.61, -1.54, -3.31], "Al173": [-3.53, -2.76, -4.32]}, "end, those over 0.1 Å from the start": {"H286": [-0.35, -0.23, -0.35], "O198": [-0.51, 0.02, -1.29], "Ga26": [-0.34, 1.47, 1.43], "Ga25": [0.48, -1.6, 1.34], "Al251": [1.2, 0.29, -1.92], "Al280": [-2.11, 1.02, -1.11], "O187": [1.49, 1.93, -1.34], "Al202": [-1.37, -2.17, -1.64], "Ga29": [2.69, 0.7, 1.43], "O265": [-1.6, -1.54, -3.32], "Al173": [-3.58, -2.78, -4.36]}}, "other_routes_in_r²SCAN": ["Its top lies 0.12 eV over the given one's."], "run_times": ["r²SCAN relaxation in our DFT code (285 atoms): 55 s on 16 vCPUs (AMD EPYC).", "r²SCAN single point with a search for lower states in our DFT code, 4 runs (285 atoms): 111 to 569 s each on 16 vCPUs (AMD EPYC, Intel Xeon).", "sketches of the reaction's routes from a model of springs: 7 s on 2 vCPUs (AMD EPYC).", "searches for saddles and their ends with a learned potential, and not DFT (285 atoms): 34 s on one shared H100.", "r²SCAN single point in our DFT code, 4 runs (285 atoms): 58 to 79 s each on 16 vCPUs (AMD EPYC, Intel Xeon).", "r²SCAN relaxation of a reaction's end in our DFT code, 8 runs (285 atoms): 90 to 310 s each on 16 vCPUs (AMD EPYC, Intel Xeon).", "r²SCAN elastic band in our DFT code, 2 runs (285 atoms): 1,013 to 1,044 s each on 16 vCPUs (AMD EPYC 9755).", "HSE06 relaxation in our DFT code (285 atoms): 322 s on 16 vCPUs (AMD EPYC).", "HSE06 single point with a search for lower states in our DFT code (285 atoms): 36 s on one H200.", "HSE06 relaxation of a reaction's end in our DFT code, 2 runs (285 atoms): 210 to 301 s each on 16 vCPUs (AMD EPYC, Intel Xeon).", "HSE06 elastic band in our DFT code (285 atoms): 3,119 s on 32 vCPUs (Intel Xeon).", "HSE06 single point with a search for lower states in our DFT code, 3 runs (285 atoms): 1,021 to 1,362 s each on 32 vCPUs (AMD EPYC 9755, Intel Xeon).", "HISS single point with a search for lower states in our DFT code, 3 runs (285 atoms): 777 to 2,296 s each on 32 vCPUs (Intel Xeon).", "HISS single point with a search for lower states in our DFT code (285 atoms): 59 s on one H200.", "r²SCAN displacements of hydrogen in our DFT code, 3 runs (285 atoms): 147 to 378 s each on 16 vCPUs (AMD EPYC, Intel Xeon, Intel Xeon 6975P-C)."]}